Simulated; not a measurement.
{"formula": "Ba4TeI4", "space_group": "C2/m", "property": "optical response and colour of a metal", "method": {"name": "r²SCAN+rVV10", "program": "dft", "known_error": "In our tests on 21 metals, its reflectance near 633 nm missed the measured one by 4 percentage points in the median, but by 19 to 28 in copper, TiN and AuAl₂, and in an earlier test by 38 in VN."}, "notes": ["The spectrum is that of independent particles, without local fields or spin–orbit coupling. The free electrons' damping isn't calculated, but taken as 0.1 eV. The transitions between bands are smeared by 0.1 eV, and their lifetimes, which would smooth peaks and dips, are left out.", "A reflectance is a flat surface's at normal incidence, and the colour is that of its mirror reflection in daylight. They and ε are means over polarisations. The film is free-standing and has that mean ε, and the sunlight is AM1.5G. The sphere is far smaller than the wavelength, and a value for a range is a mean over photon energy. The dip is the lowest clear local minimum from 390 to 750 nm, and its place is only rough.", "The lowest plasmon is taken as the first energy at which ε₁ rises through zero with an ε₂ under 2, or under 5 if that zero is sharp. The strongest peak of energy loss can lie far higher."], "values": {"unscreened_plasma_energy_of_free_electrons_eV": 2.41, "least_unscreened_plasma_energy_over_polarisations_eV": 1.56, "polarisation_of_plasmon_and_onset": "in the direction in which the crystal conducts best", "lowest_plasmon_eV": 1.67, "interband_onset_eV": null, "width_of_clear_window_above_plasmon_eV": 2.08, "reflectance_percent": {"450 nm": 7, "550 nm": 4, "633 nm": 3, "650 nm": 3}, "permittivity_at_633_nm": {"ε1": 1.1, "ε2": 0.64}, "dip_in_reflectance": {"wavelength_nm": 610, "reflectance_percent": 2}, "interband_ε2": {"0.5 eV": 8.1, "0.75 eV": 8.5, "1 eV": 7.5, "1.25 eV": 2.3, "1.5 eV": 1.2, "2 eV": 0.55, "3 eV": 0.28, "5 eV": 2.9}, "colour_CIELAB": {"L*": 23, "a*": 0, "b*": -15, "C*": 15}, "sunlight_absorbed_by_an_opaque_piece_percent": 67, "daylight_through_a_10_nm_film_percent": 94, "width_of_hyperbolic_range_eV": 0.07, "absorption_of_a_small_sphere_in_water_um2_per_um3": {"400 to 700 nm": 4.1, "700 to 1350 nm": 30}, "mean_interband_ε2_from_800_to_2500_nm": 5.7}, "structure": {"cell": {"a": 15.844, "b": 4.917, "c": 11.94, "beta": 119.48}, "sites": [["Ba", "4i", 0.1936, 0, 0.2968], ["Ba", "4i", 0.3974, 0, 0.0894], ["Te", "2a", 0, 0, 0], ["I", "4i", 0.1884, 0, 0.7803], ["I", "4i", 0.4056, 0, 0.5952]], "relaxed_in": "r²SCAN+rVV10", "starting_structure": "a calculated one from the Alexandria database"}, "ground_state": {"method": "r²SCAN+rVV10", "program": "dft", "energy_above_hull_meV_per_atom": 29, "magnetic_order": "none"}, "notes_on_the_results": {"notes": ["The free electrons' plasma energy is 2.41 eV (2.9 at 3° from a, 2.5 along b and 1.6 nearly perpendicular to the ab plane). The plasmon is given for light polarised in the direction in which the crystal conducts best. With the transitions between bands, the lowest plasmon lies at 1.67 eV, where that polarisation's ε₁ rises through zero and ε₂, with the free electrons' part, is 0.82.", "Up to 8 eV, the mean ε₂ of the transitions between bands has a local peak of 6.3 at 6.8 eV. For light polarised in the direction in which the crystal conducts best, the ε₂ of the transitions between bands is already over 1 at 0.3 eV, the lowest energy that is looked at, so no onset is given. But it falls under 1 higher up. Counting only energies below 5 eV, it stays there longest from 1.35 eV, and that stretch ends at 3.75 eV. It stays under 1 from the plasmon up to 3.75 eV, which is a clear window of 2.08 eV.", "At 633 nm, depending on the polarisation, the reflectance runs from 1 to 5%, a contrast of 4 points.", "Between 0.5 and 5 eV, a small sphere of it in water absorbs with its most prominent peak at 1.26 eV, where its cross-section for each volume is 77 μm² per μm³ and ε is −3.3 + 1.1i for the polarisation that absorbs most. The sphere's plasmon needs ε₁ near −3.5 and a small ε₂.", "From 0.66 eV to 0.73 eV the crystal is hyperbolic: ε₁ is negative for one polarisation and positive for another, and in both larger in size than ε₂. The loss matters least at 0.68 eV, where ε is −19 + 6.5i along b and 11 + 10i nearly perpendicular to the ab plane. Its lower end is set by the positive ε₁, and just beyond it ε is 10 + 10i nearly perpendicular to the ab plane. Its upper end is set by the positive ε₁, and just beyond it ε is 14 + 14i nearly perpendicular to the ab plane."]}, "run_times": {"this_property": ["r²SCAN+rVV10 single point with independent-particle optics (9 atoms, 144 k-points, 188 bands, k·p interpolation between the k-points): 48 s on 16 vCPUs (Intel Xeon)."]}}